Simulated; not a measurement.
{"formula": "Sc5Co4Au", "space_group": "P4/mmm", "property": "orbital make-up of the electronic states", "method": {"name": "r²SCAN, with Löwdin's projections of the states", "program": "our DFT code", "known_error": "In our tests on 61 crystals, our DFT code and VASP agreed within 0.05 eV on a centre and 1 point on a share nine times in ten, but another choice of orbitals often changes a share by 10 to 60% of itself, and typically moves a centre by 0.1 eV, or by 0.3 for an early metal's d and 0.7 for a metal's p."}, "notes": ["Our DFT code projects the states on free atoms' orbitals, made orthogonal by Löwdin's method, and our own script averages over energy, so counts and shares are approximate.", "A shell's centre is the mean energy of the middle 80% of its filled states, over all its element's atoms, and its marks are the means around their 10% and 90% points. Its count includes its share of the bonds, so a formally empty shell has one too.", "Energies are from the Fermi level, and states are counted down to −12 eV, or −17 for Sc 3d. A shell may have gaps between its marks, so its centre is a mean and needn't be a level. Weight in a distant band can pull a mark far out, and the centre too.", "Densities of states are of both spins, and are converged to about 5%, except beside narrow peaks and in dips. Those at the Fermi level are averaged over about 0.1 eV, so beside a steep edge they take in its tail.", "The rest of the states lies in shells that aren't named, such as most elements' outer s, or in no orbital, as between the atoms. Most metals' empty p shells aren't projected on, so their neighbours' counts and shares take in part of that weight.", "The d shell of Sc is wide enough to take in part of the neighbours' states, so its weight in the filled states and at the Fermi level can be too high.", "These states are calculated without spin–orbit coupling, which would split Au 5d.", "The remaining notes are on the crystal's structure and ground state.", "r²SCAN puts the magnetic metals Cr, Fe and Co too low in energy beside many of their compounds, so one that has been made can seem unstable, most of all where that element is among its competing phases.", "r²SCAN can give a metal moments that are too large, or that the real one lacks, and can choose the wrong order."], "caution": "The crystal's structure or ground state is in some doubt; see the notes after the results.", "values": {"filled_shells": {"Sc 3d": {"electrons_per_atom": 2.0, "centre_eV": -1.71, "lower_mark_eV": -3.9, "upper_mark_eV": -0.5}, "Co 3d": {"electrons_per_atom": 7.9, "centre_eV": -1.7, "lower_mark_eV": -2.8, "upper_mark_eV": -0.7}, "Au 5d": {"electrons_per_atom": 9.6, "centre_eV": -5.21, "lower_mark_eV": -6.0, "upper_mark_eV": -3.9}}, "states_at_the_fermi_level_per_eV_per_atom": 0.35, "mean_states_per_eV_per_atom_in_ranges_from_the_fermi_level": {"−1.5 to 0 eV": 1.32, "−0.3 to 0 eV": 0.38, "0 to 0.3 eV": 0.37, "0 to 1.5 eV": 0.5}, "shares_at_the_fermi_level_percent": {"Sc 3d": 44, "Co 3d": 15, "Au 5d": 2, "the rest": 39}, "states_at_the_fermi_level_per_eV_per_atom_of_its_element": {"Sc 3d": 0.31, "Co 3d": 0.13, "Au 5d": 0.062}}, "structure": {"cell": {"a": 3.169, "c": 16.251}, "sites": [["Sc", "1a", 0, 0, 0], ["Sc", "2g", 0, 0, 0.1918], ["Sc", "2g", 0, 0, 0.3841], ["Co", "2h", 0.5, 0.5, 0.0968], ["Co", "2h", 0.5, 0.5, 0.2923], ["Au", "1d", 0.5, 0.5, 0.5]], "relaxed_in": "r²SCAN", "starting_structure": "a calculated one from the Open Quantum Materials Database"}, "ground_state": {"method": "r²SCAN", "program": "our DFT code", "energy_above_hull_meV_per_atom": 4, "magnetic_order": "antiferromagnetic", "kind_of_order_is_decided_in_this_method": false}, "notes_on_the_results": {"notes": ["Within 1.5 eV of the Fermi level the density of states, per eV and atom and averaged over about 0.1 eV, is highest (2.01) at the lower end of that range. Within 1.5 eV of the Fermi level it is lowest (0.35) at −0.10 eV.", "The remaining notes are on the crystal's structure and ground state.", "The magnetic order is undecided, since the lowest states are too close to rank with confidence.", "A further run with spin–orbit coupling ended with markedly other moments than the ground state's, which may or may not be the coupling's doing."]}, "run_times": {"this_property": ["Our DFT code, r²SCAN single point with density of states (20 atoms, 363 k-points, 1,323-point k-mesh for the density of states, spin-polarised): 76 s on 16 vCPUs (AMD EPYC)."]}}